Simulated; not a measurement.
{"formula": "ZrRhCuGa", "space_group": "F-43m", "property": "optical response and colour of a metal", "method": {"name": "r²SCAN", "program": "dft", "known_error": "In our tests on 21 metals, its reflectance near 633 nm missed the measured one by 4 percentage points in the median, but by 19 to 28 in copper, TiN and AuAl₂, and in an earlier test by 38 in VN."}, "notes": ["The spectrum is that of independent particles, without local fields or spin–orbit coupling. The free electrons' damping isn't calculated, but taken as 0.1 eV. The transitions between bands are smeared by 0.1 eV, and their lifetimes, which would smooth peaks and dips, are left out.", "A reflectance is a flat surface's at normal incidence, and the colour is that of its mirror reflection in daylight. They and ε are means over polarisations. The film is free-standing and has that mean ε, and the sunlight is AM1.5G. The sphere is far smaller than the wavelength, and a value for a range is a mean over photon energy. The dip is the lowest clear local minimum from 390 to 750 nm, and its place is only rough.", "r²SCAN puts the filled d bands of Cu too high, so any transitions from them begin too low, in a true metal by some tenths of an eV.", "The lowest plasmon is taken as the first energy at which ε₁ rises through zero with an ε₂ under 2, or under 5 if that zero is sharp. The strongest peak of energy loss can lie far higher. Over 8 eV ε₁ often grazes zero, so the plasmon can be many eV wide, and another zero could have counted. Its energy hasn't been tested against measurement."], "values": {"unscreened_plasma_energy_of_free_electrons_eV": 4.17, "lowest_plasmon_eV": 15.41, "interband_onset_eV": null, "reflectance_percent": {"450 nm": 53, "550 nm": 42, "633 nm": 36, "650 nm": 38}, "permittivity_at_633_nm": {"ε1": 6.7, "ε2": 10}, "dip_in_reflectance": {"wavelength_nm": 620, "reflectance_percent": 36}, "interband_ε2": {"0.5 eV": 33, "0.75 eV": 8.8, "1 eV": 12, "1.25 eV": 39, "1.5 eV": 20, "2 eV": 9.8, "3 eV": 15, "5 eV": 14}, "colour_CIELAB": {"L*": 71, "a*": -4, "b*": -12, "C*": 12}, "sunlight_absorbed_by_an_opaque_piece_percent": 48, "daylight_through_a_10_nm_film_percent": 30, "absorption_of_a_small_sphere_in_water_um2_per_um3": {"400 to 700 nm": 11, "700 to 1350 nm": 6.0}, "mean_interband_ε2_from_800_to_2500_nm": 21}, "structure": {"cell": {"a": 6.261}, "sites": [["Zr", "4a", 0, 0, 0], ["Rh", "4c", 0.25, 0.25, 0.25], ["Cu", "4d", 0.75, 0.75, 0.75], ["Ga", "4b", 0.5, 0.5, 0.5]], "relaxed_in": "r²SCAN", "starting_structure": "a calculated one from the Open Quantum Materials Database"}, "ground_state": {"method": "r²SCAN", "program": "dft", "energy_above_hull_meV_per_atom": 105, "magnetic_order": "none"}, "notes_on_the_results": {"notes": ["The mean ε₁ first rises through zero at 0.87 eV, but with an ε₂ of 8.8 that is too damped to count as a plasmon. The lowest zero that is sharp, or has little loss, is the plasmon at 15.41 eV.", "Up to 8 eV, the mean ε₂ of the transitions between bands has local peaks of 39 at 1.3 eV, 25 at 2.6 eV and 17 at 4.6 eV. It is already over 1 at 0.3 eV, the lowest energy that is looked at, so no onset is given. A clear window, in which it stays under 1 just above the plasmon, is looked for only where the plasmon lies under 5 eV.", "Between 0.5 and 5 eV, a small sphere of it in water absorbs with its most prominent peak at 0.85 eV, where its cross-section for each volume is 9.8 μm² per μm³ and ε is −2.2 + 9.1i. By 5 eV that cross-section has risen further, to 38. The sphere's plasmon needs ε₁ near −3.5 and a small ε₂."]}, "run_times": {"this_property": ["r²SCAN single point with independent-particle optics (4 atoms, 1,024 k-points, 61 bands, k·p interpolation between the k-points): 35 s on 4 vCPUs (Intel Xeon)."]}}